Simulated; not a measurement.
{"formula": "CoCm2(SO4)2(TeO3)2", "space_group": "P-1", "property": "orbital make-up of the electronic states", "method": {"name": "r²SCAN+U (U = 2.3 eV on Co), with Löwdin's projections of the states", "program": "our DFT code", "known_error": "In our tests on eleven compounds of Cr to Ni, VASP's U, which acts on other orbitals than our DFT code's, gave the d states 1 to 9 points more of the valence edge, in one made the lowest empty state another band's, and moved the d states' centre up by up to 0.4 eV and the anion's p down by up to 0.6 in the five where those were compared, while another choice of orbitals often changes a share by 10 to 60% of itself."}, "notes": ["Our DFT code projects the states on free atoms' orbitals, made orthogonal by Löwdin's method, and our own script averages over energy, so counts and shares are approximate.", "A shell's centre is the mean energy of the middle 80% of its filled states, over all its element's atoms, and its marks are the means around their 10% and 90% points. Its count includes its share of the bonds, so a formally empty shell has one too.", "What a shell has below the lowest energy that is counted, as in the 2s bands of N, O and F, is left out, so its count can be short.", "Energies are from the valence-band top, and states are counted down to −12 eV, or −17 for Te 5s. A shell may have gaps between its marks, so its centre is a mean and needn't be a level. Weight in a distant band can pull a mark far out, and the centre too.", "The U lowers the filled states of the shell that it acts on and raises the empty ones, so these figures depend on its size.", "In reality the 5f states of Cm are much changed by spin–orbit coupling and by correlation, which are left out, so their figures are only a rough guide.", "The shares of the highest filled and the lowest empty state are means over any states that are degenerate with them. Those within 0.3 eV can differ, since a flatter band nearby can outweigh that state.", "The rest of the states lies in shells that aren't named, such as most elements' outer s, or in no orbital, as between the atoms. Most metals' empty p shells aren't projected on, so their neighbours' counts and shares take in part of that weight.", "The d shell of Cm is wide enough to take in part of the neighbours' states, so its weight in the filled states can be too high.", "These states are calculated without spin–orbit coupling, which would split Te 5p.", "The remaining notes are on the crystal's structure and ground state.", "Nearly all the compounds of Cm from which the hull is built are copies of like elements' compounds, so a missing competing phase is likelier than usual.", "In our tests on oxides, the gap in r²SCAN with a U missed measured ones by 0.5 eV on average, and was about as often too wide as too narrow.", "With spin–orbit coupling a gap in r²SCAN+U is usually too narrow, so it needn't be nearer the real one than the gap without.", "r²SCAN+U can choose the wrong magnetic order, or give one to a crystal that really has none."], "caution": "The crystal's structure or ground state is in some doubt; see the notes after the results.", "structure": {"cell": {"a": 5.352, "b": 7.962, "c": 8.227, "alpha": 64.48, "beta": 72.65, "gamma": 86.31}, "sites": [["Co", "1a", 0, 0, 0], ["Cm", "2i", 0.088, 0.2505, 0.5177], ["Te", "2i", 0.4814, 0.7326, 0.1554], ["S", "2i", 0.2234, 0.7523, 0.754], ["O", "2i", 0.0792, 0.5946, 0.7646], ["O", "2i", 0.1212, 0.7793, 0.9273], ["O", "2i", 0.1826, 0.92, 0.588], ["O", "2i", 0.2536, 0.9237, 0.1625], ["O", "2i", 0.2555, 0.5666, 0.3907], ["O", "2i", 0.2798, 0.1914, 0.7575], ["O", "2i", 0.5053, 0.7226, 0.7225]], "relaxed_in": "r²SCAN+U (U = 2.3 eV on Co)", "starting_structure": "a guess, made by putting other elements into another crystal's structure, with its cell estimated from like compounds, by learned potentials and a fit to DFT's volumes"}, "values": {"filled_shells": {"Co 3d": {"electrons_per_atom": 7.2, "centre_eV": -2.29, "lower_mark_eV": -5.1, "upper_mark_eV": -0.1}, "Cm 6d": {"electrons_per_atom": 1.1, "centre_eV": -4.12, "lower_mark_eV": -8.0, "upper_mark_eV": -1.5}, "Cm 5f": {"electrons_per_atom": 7.1, "centre_eV": -1.05, "lower_mark_eV": -2.3, "upper_mark_eV": -0.6}, "Te 5s": {"electrons_per_atom": 1.3, "centre_eV": -8.4, "lower_mark_eV": -10.1, "upper_mark_eV": -1.7}, "Te 5p": {"electrons_per_atom": 1.9, "centre_eV": -4.44, "lower_mark_eV": -5.8, "upper_mark_eV": -1.5}, "S 3p": {"electrons_per_atom": 1.2, "centre_eV": -7.11, "lower_mark_eV": -7.7, "upper_mark_eV": -4.9}, "O 2p": {"electrons_per_atom": 4.9, "centre_eV": -3.41, "lower_mark_eV": -7.2, "upper_mark_eV": -1.2}}, "shares_within_0.3_eV_of_the_valence_band_top_percent": {"Co 3d": 58, "O 2p": 34, "Cm 5f": 4, "Te 5p": 1, "Cm 6d": 1, "the rest": 2}, "shares_within_0.3_eV_of_the_conduction_band_bottom_percent": {"Co 3d": 88, "Te 5p": 4, "O 2p": 3, "Cm 5f": 2, "Cm 6d": 1, "the rest": 2}, "shares_of_the_highest_filled_state_percent": {"Co 3d": 63, "O 2p": 30, "Cm 5f": 2, "Te 5p": 2, "Cm 6d": 1, "Te 5s": 1, "the rest": 1}, "shares_of_the_lowest_empty_state_percent": {"Co 3d": 84, "Te 5p": 9, "O 2p": 2, "Cm 5f": 2, "Cm 6d": 1, "the rest": 3}, "other_spins_edge_below_the_valence_band_top_eV": 0.09, "other_spins_edge_above_the_conduction_band_bottom_eV": 0.4, "top_and_bottom_have_opposite_spins": false}, "ground_state": {"method": "r²SCAN+U", "program": "our DFT code", "energy_above_hull_meV_per_atom": 0, "magnetic_order": "ferrimagnetic", "kind_of_order_is_decided_in_this_method": false}, "notes_on_the_results": {"notes": ["The remaining notes are on the crystal's structure and ground state.", "The magnetic order is undecided, since the lowest states are too close to rank with confidence.", "The gap depends on the order: in r²SCAN+U and on the same k-points, another state, with opposed spins and no net moment, has a gap that is 0.10 eV wider.", "The electrons with a U may settle in several states, and this is the lowest that a search found in this cell."]}, "run_times": {"this_property": ["Our DFT code, r²SCAN+U single point with density of states (21 atoms, 80 k-points, 704-point k-mesh for the density of states, spin-polarised): 11 min on 16 vCPUs (Intel Xeon)."]}}